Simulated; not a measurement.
{"reaction": "ZnMe(StBu) → ZnMe(SH) + Me2C=CH2", "what": "Loss of an alkene from StBu in (tert-butanethiolato)(methyl)zinc, in the gas", "ligands": {"Me": "methyl", "StBu": "tert-butanethiolato", "SH": "sulfanyl"}, "about": "Each species is calculated as one uncharged molecule in vacuum, in its lowest form found, whatever its form in a real solid, liquid or vapour. Molecules are chosen to fill series, and some have never been made.", "series": ["Loss of an alkene from X in ZnMeX, in the gas"], "method": {"program": "The DFT code, in Gaussian basis sets, with all electrons and scalar relativity (X2C).", "structures": "Shapes, conformers and spins were searched with the learned potential OrbMol-v2. The lowest few of each spin were then relaxed in PBE0-D3(BJ), which also gave the harmonic vibrations. That used x2c-TZVPPall on C and H, and the energies' basis on other atoms.", "energies": "Single points on those structures, each with a search for lower electronic states, in x2c-TZVPPall (quadruple zeta from K on) with added diffuse functions, and with no counterpoise correction. Open shells are unrestricted, and so is a singlet where that lowers it. Each species has the spin that is lowest in ωB97M-V, which is the main method. ωB97M(2) is a double hybrid.", "CCSD(T)": "On restricted Hartree–Fock orbitals, in x2c-TZVPPall, plus MP2's change on going to x2c-QZVPPall with added diffuse functions. Hf to Hg instead have cc-pwCVTZ-PP and cc-pwCVQZ-PP, with core potentials. The valence is correlated, with any shells just under it, and the rest is frozen. It isn't extrapolated to a complete basis.", "thermal_terms": "An ideal gas at 1 bar, of rigid rotors with PBE0-D3(BJ)'s unscaled harmonic vibrations. The entropy of modes under about 100 cm⁻¹ is damped by Grimme's formula. Only one conformer counts, so entropies and free energies of floppy molecules are rough. All the methods share these terms, and the spin–orbit shift.", "charges_and_bond_orders": "Intrinsic charges and spin populations come from the DFT code's own form of intrinsic atomic orbitals, and bond orders are Wiberg–Mayer indices in similar orbitals.", "spin_orbit_coupling": "Only degenerate radicals' first-order lowering is counted, from their PBE0 orbitals, or for a free atom from the DFT code's built-in PBE atom."}, "check_against_measurements": "This kind of step is unchecked, as the check had no such case. On 16 measured enthalpies of reductive elimination (of H2, CH4, SiH4 or a halogen, mostly from groups 13 and 14), ωB97M-V is off by a mean of 11 kJ/mol (3.7%), and passes the marks that were set beforehand.", "check_of_the_search": "Of 139 random reactions that were searched again, with 2.5 times the effort and other random starts, 0 of 263 species and 2 of 32 saddles came out over 4 kJ/mol lower. The largest fall in a barrier was 41 kJ/mol (13%). The reaction enthalpies moved by a mean of 0.1 kJ/mol (0.04%). That leaves out 1 whose repeat hadn't ended.", "products_less_reactants": {"enthalpy_at_298_K_kJ_per_mol": {"ωB97M-V": 62.3, "PBE0-D3(BJ)": 70.5, "r²SCAN-D4": 64.3, "ωB97M(2)": 68.6, "CCSD(T)": 67.4}, "agreement": "The 5 values agree on its sign. They span 8 kJ/mol, or 13% of ωB97M-V's.", "its_parts_kJ_per_mol": {"ωB97M-V electronic energy": 77.2, "spin–orbit shift": 0.0, "PBE0-D3(BJ) zero-point energy": -17.6, "heating to 298 K": 2.7}, "PBE0-D3(BJ)_entropy_at_298_K_J_per_mol_K": 179, "ωB97M-V_Gibbs_energy_at_1_bar_kJ_per_mol": {"298 K": 9, "500 K": -29, "700 K": -67}, "D3(BJ)_dispersion's_part_of_PBE0's_value_kJ_per_mol": 16.5}, "barrier": {"path": "One step, in the reactant's spin, in which a hydrogen moves from the alkyl group's second carbon to the ligand's donor atom, whose bond to that group breaks. No other mechanism was searched, and one may be faster.", "search": "It's the lowest found in 24 tries with the learned potential OrbMol-v2, refined in PBE0-D3(BJ). Only the potential's own saddle, which lies close by, was followed downhill to both sides.", "check_against_measurements": "This kind of step is unchecked, as the check had no such case. A check on 9 measured activation energies (of β-hydride elimination from alkyls of B, Al and Ga, and of the decay of SiH4, Si2H6 and GeH4) missed its marks, as only 5 gave a saddle in PBE0. With ωB97M-V added for such saddles, 9 of the same cases give one, and ωB97M-V is off by a mean of 10 kJ/mol (6.3%), and most on Si2H6, whose saddle lies under its products. Its changes between like molecules are 83% off, and too few are clear for a verdict.", "from_the_separate_reactants_to_the_saddle_without_tunnelling": {"enthalpy_at_298_K_kJ_per_mol": {"ωB97M-V": 236.6, "PBE0-D3(BJ)": 218.8, "r²SCAN-D4": 198.3, "ωB97M(2)": 242.6, "CCSD(T)": 243.4}, "agreement": "The 5 values agree on its sign. They span 45 kJ/mol, or 19% of ωB97M-V's.", "its_parts_kJ_per_mol": {"ωB97M-V electronic energy": 253.3, "spin–orbit shift": 0.0, "PBE0-D3(BJ) zero-point energy": -18.4, "heating to 298 K": 1.7}, "PBE0-D3(BJ)_entropy_at_298_K_J_per_mol_K": 24, "ωB97M-V_Gibbs_energy_at_1_bar_kJ_per_mol": {"298 K": 230, "500 K": 225, "700 K": 222}, "D3(BJ)_dispersion's_part_of_PBE0's_value_kJ_per_mol": 4.1}, "saddle_in_PBE0-D3(BJ)": {"imaginary_wavenumber_cm⁻¹": 1033, "breaking": [{"bond": "C–H", "length_Å": 1.208, "order": 0.6}, {"bond": "S–C", "length_Å": 2.846, "order": 0.32}], "forming": [{"bond": "S–H", "length_Å": 1.934, "order": 0.26}], "moving_hydrogen's_intrinsic_charge_e": 0.24, "centre's_intrinsic_charge_e": 1.18, "atoms_Å": "Zn 0.000 0.000 0.000; C 1.269 -1.450 -0.103; H 2.290 -1.070 -0.179; H 1.213 -2.087 0.783; H 1.077 -2.075 -0.978; C -3.686 2.795 2.213; C -2.298 2.569 2.661; C -1.997 1.404 3.514; C -1.304 3.546 2.413; S -1.390 1.586 0.149; H -4.219 1.864 2.032; H -4.202 3.336 3.020; H -3.720 3.422 1.324; H -2.257 1.684 4.546; H -0.937 1.159 3.497; H -2.589 0.532 3.243; H -0.435 3.531 3.064; H -0.958 3.003 1.391; H -1.653 4.534 2.126"}}, "rates": {"method": "Transition-state theory for this one path, with no tunnelling or recrossing. It's capped where the step or its reverse would outrun the collisions of hard spheres 5 Å across. It's the forward rate alone, in the high-pressure limit, so a small molecule at a reactor's pressure can be far slower, and a surface far faster. The rates aren't checked against measurements, and an error of 10 kJ/mol changes one 8-fold at 300 °C. The methods share their entropies, whose error can be tenfold too, and isn't in the spread.", "200 °C": {"log10_of_the_rate_per_s": {"ωB97M-V": -12.0, "PBE0-D3(BJ)": -10.0, "r²SCAN-D4": -7.7, "ωB97M(2)": -12.6, "CCSD(T)": -12.7}, "spread_across_methods_in_powers_of_ten": 5.0, "in_ωB97M-V": {"set_by": "the saddle", "ΔH_kJ_per_mol": 237, "log10_of_the_prefactor_of_exp(−ΔH/RT)_per_s": 14.2}}, "300 °C": {"log10_of_the_rate_per_s": {"ωB97M-V": -7.3, "PBE0-D3(BJ)": -5.7, "r²SCAN-D4": -3.8, "ωB97M(2)": -7.9, "CCSD(T)": -7.9}, "spread_across_methods_in_powers_of_ten": 4.1, "in_ωB97M-V": {"set_by": "the saddle", "ΔH_kJ_per_mol": 237, "log10_of_the_prefactor_of_exp(−ΔH/RT)_per_s": 14.2}}, "400 °C": {"log10_of_the_rate_per_s": {"ωB97M-V": -4.1, "PBE0-D3(BJ)": -2.7, "r²SCAN-D4": -1.1, "ωB97M(2)": -4.5, "CCSD(T)": -4.6}, "spread_across_methods_in_powers_of_ten": 3.5, "in_ωB97M-V": {"set_by": "the saddle", "ΔH_kJ_per_mol": 237, "log10_of_the_prefactor_of_exp(−ΔH/RT)_per_s": 14.3}}}, "species": [{"species": "ZnMe(StBu)", "name": "(tert-butanethiolato)(methyl)zinc", "formula": "C5H12SZn", "spin": "singlet", "starts_relaxed": {"by the learned potential": 32, "by DFT, until clearly higher": 1}, "in_PBE0-D3(BJ)": {"bonds_to_the_centre": [{"ligand": "Me", "count": 1, "distances_Å": {"Zn–C": 1.921}, "bond_order": 0.59, "relaxed_force_constant_N_per_m": 233, "ligand's_intrinsic_charge_e": -0.55}, {"ligand": "StBu", "count": 1, "distances_Å": {"Zn–S": 2.156}, "bond_order": 0.53, "relaxed_force_constant_N_per_m": 207, "ligand's_intrinsic_charge_e": -0.62}], "angles_degrees": {"C–Zn–S": [179]}, "centre's_charge_e": {"intrinsic": 1.17, "Bader": 0.83}, "dipole_moment_D": 1.68, "highest_filled_level_eV": -6.48, "orbital_gap_eV": 5.96, "zero_point_energy_kJ_per_mol": 416.8, "entropy_at_298_K_J_per_mol_K": 436, "strongest_harmonic_infrared_bands_[cm⁻¹,km/mol]": [[593, 50], [692, 48], [1186, 54], [3097, 74], [3136, 57]], "atoms_Å": "Zn 0.000 0.000 0.000; C 1.661 -0.962 0.075; H 2.468 -0.384 -0.378; H 1.934 -1.177 1.110; H 1.581 -1.912 -0.457; C -3.228 2.712 1.536; C -1.909 1.950 1.516; C -1.868 0.957 2.669; C -0.745 2.925 1.614; S -1.874 1.061 -0.109; H -4.075 2.030 1.456; H -3.319 3.268 2.473; H -3.281 3.421 0.709; H -1.976 1.483 3.623; H -0.918 0.415 2.696; H -2.672 0.226 2.584; H -0.741 3.615 0.770; H -0.819 3.507 2.539; H 0.214 2.401 1.628"}}, {"species": "ZnMe(SH)", "name": "methyl(sulfanyl)zinc", "formula": "CH4SZn", "spin": "singlet", "starts_relaxed": {"by the learned potential": 32, "by DFT, until clearly higher": 3}, "in_PBE0-D3(BJ)": {"bonds_to_the_centre": [{"ligand": "Me", "count": 1, "distances_Å": {"Zn–C": 1.919}, "bond_order": 0.61, "relaxed_force_constant_N_per_m": 235, "ligand's_intrinsic_charge_e": -0.54}, {"ligand": "SH", "count": 1, "distances_Å": {"Zn–S": 2.159}, "bond_order": 0.53, "relaxed_force_constant_N_per_m": 207, "ligand's_intrinsic_charge_e": -0.65}], "angles_degrees": {"C–Zn–S": [179]}, "centre's_charge_e": {"intrinsic": 1.18, "Bader": 0.84}, "dipole_moment_D": 1.81, "highest_filled_level_eV": -7.16, "orbital_gap_eV": 6.51, "zero_point_energy_kJ_per_mol": 115.9, "entropy_at_298_K_J_per_mol_K": 326, "strongest_harmonic_infrared_bands_[cm⁻¹,km/mol]": [[379, 16], [592, 25], [612, 16], [705, 46], [3140, 13]], "atoms_Å": "Zn 0.000 0.000 0.000; C 0.842 -0.268 -1.704; H 0.102 -0.552 -2.455; H 1.587 -1.063 -1.643; H 1.339 0.644 -2.038; S -0.980 0.315 1.898; H 0.091 -0.092 2.601"}}, {"species": "Me2C=CH2", "name": "isobutene", "formula": "C4H8", "smiles": "C=C(C)C", "spin": "singlet"}], "run_times": ["search over shapes, conformers and spins, with the learned potential OrbMol-v2, 3 runs (7 to 19 atoms): 18 to 107 s each on 4 vCPUs (AMD EPYC, Intel Xeon).", "PBE0-D3(BJ) relaxations and vibrations, in the DFT code (19 atoms): 150 s on 8 vCPUs (AMD EPYC).", "single points in four functionals, with PBE0's charges and bond orders, in the DFT code, 2 runs (19 atoms): 122 to 273 s each on 8 vCPUs (AMD EPYC).", "PBE0-D3(BJ) relaxations and vibrations, in the DFT code, 2 runs (7 to 12 atoms): 16 to 143 s each on 4 vCPUs (AMD EPYC).", "single points in four functionals, with PBE0's charges and bond orders, in the DFT code, 2 runs (7 to 12 atoms): 41 to 53 s each on 4 vCPUs (AMD EPYC).", "CCSD(T) in a triple-zeta basis, and MP2 in a quadruple-zeta one, in the DFT code, 2 runs (19 atoms): 512 to 544 s each on 16 vCPUs (AMD EPYC).", "CCSD(T) in a triple-zeta basis, and MP2 in a quadruple-zeta one, in the DFT code, 2 runs (7 to 12 atoms): 16 to 22 s each on 8 vCPUs (AMD EPYC).", "search for the saddle point, with the learned potential OrbMol-v2 (19 atoms): 325 s on 4 vCPUs (AMD EPYC).", "PBE0-D3(BJ) saddle search and vibrations, in the DFT code (19 atoms): 184 s on 8 vCPUs (AMD EPYC)."]}